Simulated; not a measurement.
{"formula": "Sr2PdAuSb2", "space_group": "P-6m2", "property": "Mössbauer parameters", "of": {"nucleus": "197Au"}, "method": {"name": "r²SCAN+rVV10", "program": "dft", "known_error": "Those of linear gold(I) were 11 to 38% too small, and those of square-planar gold(III) up to 1.9 mm/s off, most of all where the measured one is near zero."}, "notes": ["Spin–orbit coupling is left out, which can move the gradients at and beside Au and Sb. In our tests it moved some heavy elements' by next to nothing, and Bi's in Bi₂Se₃ by over half.", "The line was fitted to shifts from −1.47 to +2.45 mm/s, so one outside that range may be further off."], "values": {"sites": {"Au": {"isomer_shift_mm_per_s": null, "quadrupole_splitting_mm_per_s": 3.63, "Vzz_1e21_V_per_m2": 34.2, "asymmetry": 0, "Vzz_axis": "along c"}}}, "structure": {"cell": {"a": 4.593, "c": 8.999}, "sites": [["Sr", "2g", 0, 0, 0.2426], ["Pd", "1c", "1/3", "2/3", 0], ["Au", "1f", "2/3", "1/3", 0.5], ["Sb", "1d", "1/3", "2/3", 0.5], ["Sb", "1e", "2/3", "1/3", 0]], "relaxed_in": "r²SCAN+rVV10", "starting_structure": "a calculated one from the Open Quantum Materials Database"}, "ground_state": {"method": "r²SCAN+rVV10", "program": "dft", "energy_above_hull_meV_per_atom": 0, "magnetic_order": "none"}, "notes_on_the_results": {"notes": ["The parameters are for atoms at rest. Velocities are for the γ ray of 77.3 keV. The splitting has the sign of eQVzz, for the ground level's tabulated quadrupole moment Q of +547 mb (Stone, IAEA, INDC(NDS)-0833, 2021).", "At Au the isomer shift comes out as +3.28 mm/s.", "By Löwdin's projections in the DFT code, Au's d orbitals hold 9.67 electrons, and dxy + dx²−y² − (dxz + dyz)/2 − dz² is −0.08, with z along the axis of Vzz. These counts move charge from anions to cations, so they compare only between sites with like neighbours, and to about 0.03 electron. A positive imbalance makes Vzz more positive, but uneven p orbitals, which aren't counted, often outweigh it.", "The isomer shift is against a source in Pt, from the density at the nucleus by a straight line that is fitted to the measured shifts of 12 sites. It misses those by nearly a fifth of their range, so the shift isn't given as a value."]}, "run_times": {"this_property": ["r²SCAN+rVV10 single point with electric field gradients (6 atoms, 2,916 k-points): 1.7 min on 4 vCPUs (Intel Xeon).", "r²SCAN+rVV10 single point with electric field gradients on a coarser k-mesh as a check (6 atoms, 1,372 k-points): 52 s on 4 vCPUs (Intel Xeon).", "r²SCAN+rVV10 single point (6 atoms, 726 k-points): 27 s on 4 vCPUs (AMD EPYC).", "Together these used 12 vCPU-minutes."]}}